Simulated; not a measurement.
{"formula": "Ca2CuIrO6", "space_group": "P-1", "property": "magnetic ground state among collinear orders", "method": {"name": "r²SCAN+U (U = 3 eV on Cu)", "program": "dft", "known_error": "It can choose the wrong order, or give one to a crystal that really has none, and on three antiferromagnets of divalent Cu in our tests, r²SCAN with a U made the strongest coupling 1.3 to 1.9 times the measured one. Its competing phases and elements may have used one too. Put on one zero, their energies agreed within 0.13 meV per atom in nine of ten, but about one magnetic run in fifty ended in another state."}, "notes": ["The moments are spins alone, and a site's is that within a sphere whose radius is about 0.4 of its atom's shortest bond. That holds only a third to three quarters of a 4d or 5d ion's spin.", "A label such as Cu2 counts that element's sites, in the structure's order.", "The values with spin–orbit coupling rest on a further run, with no atom moved and the spins started along c. All the others leave it out.", "With spin–orbit coupling a gap in r²SCAN+U is usually too narrow, so it needn't be nearer the real one than the gap without.", "The magnetic orders were compared without spin–orbit coupling, which is strong on Ir, and can change which is lowest.", "Where Cu is beyond divalent, the gap and the moments can be false: r²SCAN with a U gave both to LaCuO₃, whose films are paramagnetic metals (Wang et al., arXiv:2504.07369, 2025).", "With a U, an order of the d orbitals can distort a crystal far more than it really does."], "caution": "Some of these results are doubtful; see the notes after them.", "values": {"magnetic_order": "antiferromagnetic", "kind_of_order_is_decided_in_this_method": true, "net_moment_μB_per_formula_unit": 0.0, "site_moments_μB": {"Cu2": [0.65, -0.65], "Cu1": [0.65, -0.65], "Ir2": [1.07, -1.07], "Ir1": [1.07, -1.07], "O6": [0.08, -0.08], "O1": [0.07, -0.07], "O4": [0.11, -0.11], "O3": [0.22, -0.22], "O2": [0.22, -0.22], "O5": [0.1, -0.1]}, "with_spin_orbit": {"sizes_of_spin_moments_μB": {"Cu": 0.65, "Ir": 1.01, "O": {"from": 0.06, "to": 0.21}}}, "without_it_on_the_same_k_points": {"sizes_of_spin_moments_μB": {"Cu": 0.65, "Ir": 1.07, "O": {"from": 0.07, "to": 0.22}}}, "list_of_orders": [{"order": "the ground state's order (spins opposed in all of the Cu2–Ir2 pairs at 3.73 Å, all of the Cu1–Ir1 pairs at 3.73 Å, all of the Cu2–Ir1 pairs at 3.78 Å, none at 4.11 Å and all of the Cu2–Cu2 pairs at 5.45 Å)", "energy_meV_per_magnetic_atom": -49}, {"order": "spins opposed in half of the Cu2–Ir2 pairs at 3.73 Å, half of the Cu1–Ir1 pairs at 3.73 Å, all of the Cu2–Ir1 pairs at 3.78 Å, none at 4.11 Å and all of the Cu2–Cu2 pairs at 5.45 Å", "energy_meV_per_magnetic_atom": -46}, {"order": "spins opposed in all of the Cu2–Ir2 pairs at 3.73 Å, all of the Cu1–Ir1 pairs at 3.73 Å, half of the Cu2–Ir1 pairs at 3.78 Å, half at 4.11 Å and none of the Cu2–Cu2 pairs at 5.45 Å", "energy_meV_per_magnetic_atom": -40}, {"order": "Cu opposed to Ir (spins opposed in all of the Cu2–Ir2 pairs at 3.73 Å, all of the Cu1–Ir1 pairs at 3.73 Å, all of the Cu2–Ir1 pairs at 3.78 Å, all at 4.11 Å and none of the Cu2–Cu2 pairs at 5.45 Å)", "energy_meV_per_magnetic_atom": -35}, {"order": "parallel spins", "energy_meV_per_magnetic_atom": 0}]}, "structure": {"cell": {"a": 5.459, "b": 5.732, "c": 7.419, "alpha": 90.16, "beta": 90.24, "gamma": 95.73}, "sites": [["Ca", "2i", 0.0005, 0.5667, 0.7518], ["Ca", "2i", 0.478, 0.9345, 0.2504], ["Cu", "1a", 0, 0, 0], ["Cu", "1h", 0.5, 0.5, 0.5], ["Ir", "1b", 0, 0, 0.5], ["Ir", "1e", 0.5, 0.5, 0], ["O", "2i", 0.1029, 0.9688, 0.7494], ["O", "2i", 0.1599, 0.7263, 0.4456], ["O", "2i", 0.2214, 0.6703, 0.0438], ["O", "2i", 0.3058, 0.1913, 0.4494], ["O", "2i", 0.31, 0.2038, 0.0542], ["O", "2i", 0.4008, 0.459, 0.7501]], "relaxed_in": "r²SCAN+U (U = 3 eV on Cu)", "starting_structure": "a calculated one from the Materials Project"}, "ground_state": {"method": "r²SCAN+U", "program": "dft", "energy_above_hull_meV_per_atom": 0}, "notes_on_the_results": {"notes": ["By their coarse meshes of k-points, the list's energies can be several meV off.", "The crystal's relaxation began in space group P2_1/c with 20 atoms in the primitive cell, and didn't keep that symmetry.", "Spins are opposed in all of the Cu1–Ir1 pairs at 3.71 Å and in all of the Cu2–Ir2 pairs at 3.71 Å. The pairs that O bridges at over 140° are Cu–O–Ir at 3.71 Å (144 to 146°) and 3.76 Å (144 to 145°), all opposed; and Cu–O–Ir at 4.15 Å (148 to 151°), all parallel.", "This is the lowest state found from 35 collinear starts. The list's distances and energies, per Cu or Ir atom, are from rougher runs with fewer k-points, on the structure relaxed from parallel spins. With the two compared states relaxed and with the full k-points, this state lies 52 meV per Cu or Ir atom below parallel spins. The list leaves out further states, from −40 up. In the list, the state at 0 is a metal.", "The electrons with a U may settle in several states, and this is the lowest that a search found in this cell. The orbitals with a U have less symmetry than the starting structure, and the atoms were free to follow.", "The ground state's band edges weren't searched for again with spin–orbit coupling, so its gap with that may be too wide.", "The crystal has moments on Ir, which has no U, and in our tests on such compounds the gap in r²SCAN+U was typically a third of HSE06's."]}}